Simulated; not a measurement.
{"formula": "TiAgB", "space_group": "R3m", "property": "optical response and colour of a metal", "method": {"name": "r²SCAN", "program": "dft", "known_error": "In our tests on 21 metals, its reflectance near 633 nm missed the measured one by 4 percentage points in the median, but by 19 to 28 in copper, TiN and AuAl₂, and in an earlier test by 38 in VN."}, "notes": ["The spectrum is that of independent particles, without local fields or spin–orbit coupling. The free electrons' damping isn't calculated, but taken as 0.1 eV. The transitions between bands are smeared by 0.1 eV, and their lifetimes, which would smooth peaks and dips, are left out.", "A reflectance is a flat surface's at normal incidence, and the colour is that of its mirror reflection in daylight. They and ε are means over polarisations. The film is free-standing and has that mean ε, and the sunlight is AM1.5G. The sphere is far smaller than the wavelength, and a value for a range is a mean over photon energy. The dip is the lowest clear local minimum from 390 to 750 nm, and its place is only rough.", "r²SCAN puts the filled d bands of Ag too high, so any transitions from them begin too low, in a true metal by some tenths of an eV.", "The lowest plasmon is taken as the first energy at which ε₁ rises through zero with an ε₂ under 2, or under 5 if that zero is sharp. The strongest peak of energy loss can lie far higher. Over 8 eV ε₁ often grazes zero, so the plasmon can be many eV wide, and another zero could have counted. Its energy hasn't been tested against measurement."], "values": {"unscreened_plasma_energy_of_free_electrons_eV": 2.02, "least_unscreened_plasma_energy_over_polarisations_eV": 1.29, "polarisation_of_plasmon_and_onset": "across c", "lowest_plasmon_eV": 10.19, "interband_onset_eV": null, "reflectance_percent": {"450 nm": 35, "550 nm": 53, "633 nm": 58, "650 nm": 61}, "permittivity_at_633_nm": {"ε1": -8.1, "ε2": 14}, "dip_in_reflectance": {"wavelength_nm": 450, "reflectance_percent": 35}, "interband_ε2": {"0.5 eV": 61, "0.75 eV": 54, "1 eV": 69, "1.25 eV": 54, "1.5 eV": 31, "2 eV": 14, "3 eV": 13, "5 eV": 7.4}, "plasmonic_quality_−ε1/ε2_at_633_nm": 0.57, "colour_CIELAB": {"L*": 78, "a*": -2, "b*": 15, "C*": 15}, "sunlight_absorbed_by_an_opaque_piece_percent": 39, "daylight_through_a_10_nm_film_percent": 35, "width_of_hyperbolic_range_eV": 0.0, "absorption_of_a_small_sphere_in_water_um2_per_um3": {"400 to 700 nm": 20, "700 to 1350 nm": 3.7}, "mean_interband_ε2_from_800_to_2500_nm": 54}, "structure": {"cell": {"a": 3.009, "c": 30.168}, "sites": [["Ti", "3a", 0, 0, 0], ["Ti", "3a", 0, 0, 0.103], ["Ag", "3a", 0, 0, 0.2573], ["Ag", "3a", 0, 0, 0.5126], ["B", "3a", 0, 0, 0.3848], ["B", "3a", 0, 0, 0.7182]], "relaxed_in": "r²SCAN", "starting_structure": "a calculated one from the Alexandria database"}, "ground_state": {"method": "r²SCAN", "program": "dft", "energy_above_hull_meV_per_atom": 81, "magnetic_order": "none"}, "notes_on_the_results": {"notes": ["The free electrons' plasma energy is 2.02 eV (2.3 across c and 1.3 along c). The plasmon is given for light polarised across c, where the crystal conducts best. That polarisation's ε₁ first rises through zero at 0.17 eV, but with an ε₂ of 179 that is too damped to count as a plasmon. The lowest zero that is sharp, or has little loss, is the plasmon at 10.19 eV.", "Up to 8 eV, the mean ε₂ of the transitions between bands has local peaks of 70 at 1.0 eV and 13 at 3.4 eV. For light polarised across c, the ε₂ of the transitions between bands is already over 1 at 0.3 eV, the lowest energy that is looked at, so no onset is given. A clear window, in which it stays under 1 just above the plasmon, is looked for only where the plasmon lies under 5 eV.", "At 633 nm, by axis, ε is −12 + 17i across c and −0.70 + 8.1i along c. Depending on the polarisation, it reflects 67% across c and 41% along c, a contrast of 27 points by the unrounded values.", "Between 0.5 and 5 eV, a small sphere of it in water absorbs with its most prominent peak at 2.63 eV, where its cross-section for each volume is 31 μm² per μm³ and ε is −1.6 + 7.4i for the polarisation that absorbs most. By 5 eV that cross-section has risen further, to 69. The sphere's plasmon needs ε₁ near −3.5 and a small ε₂.", "From 3.38 eV to 4.85 eV, ε₁ is negative for one polarisation and positive for another, and that is the widest of several such stretches. But to count as hyperbolic it has to be larger in size than ε₂ in both, and no such range is 0.05 eV wide. Within that stretch it comes nearest at 4.72 eV, where ε is −2.8 + 7.1i across c and 5.3 + 13i along c."]}, "run_times": {"this_property": ["r²SCAN single point with independent-particle optics (6 atoms, 784 k-points, 71 bands, k·p interpolation between the k-points): 58 s on 4 vCPUs (Intel Xeon)."]}}